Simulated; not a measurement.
{"formula": "NaEuGeO4", "space_group": "Pnma", "property": "orbital make-up of the electronic states", "method": {"name": "r²SCAN, with Löwdin's projections of the states", "program": "our DFT code", "known_error": "In our tests on 61 crystals, our DFT code and VASP agreed within 0.05 eV on a centre and 1 point on a share nine times in ten, but another choice of orbitals often changes a share by 10 to 60% of itself, and typically moves a centre by 0.1 eV, or by 0.3 for an early metal's d and 0.7 for a metal's p."}, "notes": ["Our DFT code projects the states on free atoms' orbitals, made orthogonal by Löwdin's method, and our own script averages over energy, so counts and shares are approximate.", "A shell's centre is the mean energy of the middle 80% of its filled states, over all its element's atoms, and its marks are the means around their 10% and 90% points. Its count includes its share of the bonds, so a formally empty shell has one too.", "What a shell has below the lowest energy that is counted, as in the 2s bands of N, O and F, is left out, so its count can be short.", "Energies are from the valence-band top, and states are counted down to −12 eV, or −17 for Ge 4s. A shell may have gaps between its marks, so its centre is a mean and needn't be a level. Weight in a distant band can pull a mark far out, and the centre too.", "The shares of the highest filled and the lowest empty state are means over any states that are degenerate with them. Those within 0.3 eV can differ, since a flatter band nearby can outweigh that state.", "The rest of the states lies in shells that aren't named, such as most elements' outer s, or in no orbital, as between the atoms. Most metals' empty p shells aren't projected on, so their neighbours' counts and shares take in part of that weight.", "The d shell of Eu is wide enough to take in part of the neighbours' states, so its weight in the filled states can be too high.", "These states are calculated without spin–orbit coupling, which would split Eu 4f.", "The remaining notes are on the crystal's structure and ground state.", "r²SCAN puts Eu's filled 4f levels too high, which narrows the gap of a compound of divalent Eu or closes it, and its volume can be 5% too small. It also binds trivalent Eu too weakly, by about 0.6 eV for each Eu atom beyond its usual error, in our test against measurement.", "Beside the open 4f shell of trivalent Ce, Eu or Yb, the gap in r²SCAN usually opens at the 4f levels, and was 4 to 8 times too narrow in our tests on five oxides.", "r²SCAN can choose the wrong magnetic order, or give one to a crystal that really has none."], "caution": "The crystal's structure or ground state is in some doubt; see the notes after the results.", "values": {"filled_shells": {"Eu 5d": {"electrons_per_atom": 1.1, "centre_eV": -2.86, "lower_mark_eV": -4.9, "upper_mark_eV": -1.4}, "Eu 4f": {"electrons_per_atom": 6.2, "centre_eV": -0.95, "lower_mark_eV": -2.0, "upper_mark_eV": -0.3}, "Ge 4s": {"electrons_per_atom": 0.6, "centre_eV": -6.69, "lower_mark_eV": -8.5, "upper_mark_eV": -6.4}, "Ge 4p": {"electrons_per_atom": 1.0, "centre_eV": -3.91, "lower_mark_eV": -4.3, "upper_mark_eV": -3.0}, "O 2p": {"electrons_per_atom": 5.0, "centre_eV": -2.25, "lower_mark_eV": -4.7, "upper_mark_eV": -1.0}}, "shares_within_0.3_eV_of_the_valence_band_top_percent": {"Eu 4f": 72, "O 2p": 25, "Eu 5d": 1, "the rest": 2}, "shares_within_0.3_eV_of_the_conduction_band_bottom_percent": {"Eu 4f": 86, "O 2p": 12, "Eu 5d": 1, "the rest": 2}, "shares_of_the_highest_filled_state_percent": {"Eu 4f": 50, "O 2p": 48, "the rest": 2}, "shares_of_the_lowest_empty_state_percent": {"Eu 4f": 91, "O 2p": 7, "the rest": 2}, "other_spins_edge_below_the_valence_band_top_eV": 0.7, "other_spins_edge_above_the_conduction_band_bottom_eV": 3.21, "top_and_bottom_have_opposite_spins": false}, "structure": {"cell": {"a": 11.533, "b": 6.612, "c": 5.262}, "sites": [["Na", "4a", 0, 0, 0], ["Eu", "4c", 0.2222, 0.25, 0.4916], ["Ge", "4c", 0.4064, 0.25, 0.9383], ["O", "4c", 0.0475, 0.25, 0.6837], ["O", "4c", 0.3953, 0.25, 0.2671], ["O", "8d", 0.1677, 0.5454, 0.2889]], "relaxed_in": "r²SCAN", "starting_structure": "a calculated one from the Materials Project"}, "ground_state": {"method": "r²SCAN", "program": "our DFT code", "energy_above_hull_meV_per_atom": 0, "magnetic_order": "ferromagnetic"}, "notes_on_the_results": {"notes": ["The remaining notes are on the crystal's structure and ground state.", "Its Eu has a moment of about 6 μB, which marks it as trivalent, or nearly so. The real trivalent ion has no moment in its ground state, since its orbital moment, which is left out here, cancels its spin. r²SCAN also puts its one empty majority-spin 4f level at or just above the Fermi level, which closes any real gap or makes it far too narrow."]}, "run_times": {"this_property": ["Our DFT code, r²SCAN single point with density of states (28 atoms, 90 k-points, 495-point k-mesh for the density of states, spin-polarised): 2.6 min on 16 vCPUs (AMD EPYC)."]}}